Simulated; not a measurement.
{"formula": "RaHf(BO3)2", "space_group": "R-3c", "property": "spin–orbit splittings at the band edges", "method": {"name": "r²SCAN with spin–orbit coupling", "program": "dft", "known_error": "In our tests on 11 semiconductors with no atom heavier than tellurium, r²SCAN's split-off energies were typically 5% under the measured ones (in Carrier and Wei, arXiv:cond-mat/0403409), while its gaps are usually too narrow, and its spin splittings have had only one test against measurement (Sakano et al., arXiv:1205.3005)."}, "notes": ["The bands, and so the gap, were made self-consistent with spin–orbit coupling, with no atom moved.", "The crystal has an inversion, which with time reversal keeps every level twofold, so no band's spins are split.", "The remaining notes are on the crystal's structure and ground state.", "Nearly all the compounds of Ra from which the hull is built are copies of like elements' compounds, so a missing competing phase is likelier than usual.", "The gap in r²SCAN is typically 20 to 30% too narrow, by our tests."], "structure": {"cell": {"a": 5.221, "c": 33.993}, "sites": [["Ra", "6a", 0, 0, 0.25], ["Hf", "6b", 0, 0, 0], ["B", "12c", 0, 0, 0.1313], ["O", "36f", 0.032, 0.4888, 0.297]], "relaxed_in": "r²SCAN", "starting_structure": "a guess, made by putting other elements into another crystal's structure, with its cell estimated from like compounds, by learned potentials and a fit to DFT's volumes"}, "values": {"r²SCAN_gap_without_the_coupling_eV": 5.01, "r²SCAN_gap_with_the_coupling_eV": 5.0, "valence_top_at": "Γ", "conduction_bottom_at": "Γ", "valence_spin_splitting_meV": 0, "valence_spin_splitting_coefficient_α_eV_Å": 0, "conduction_spin_splitting_meV": 0, "conduction_spin_splitting_coefficient_α_eV_Å": 0}, "ground_state": {"method": "r²SCAN", "program": "dft", "energy_above_hull_meV_per_atom": 0, "magnetic_order": "none"}, "notes_on_the_results": {"notes": ["Without the coupling, neither edge is a threefold level that lies clear of the other bands, so no split-off energy is given."]}, "run_times": {"this_property": ["r²SCAN+SOC single point with band energies (20 atoms, 49 k-points, with a search for the band edges over many further k-points): 2.7 min on 16 vCPUs (Intel Xeon)."]}}